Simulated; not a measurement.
{"formula": "La2WO6", "space_group": "P2_12_12_1", "property": "point defect", "of": {"defect": "Ho on La's site", "site": ["La", "4a", 0.0676, 0.0844, 0.9154]}, "method": {"name": "r²SCAN supercell at one k-point, searched from several starting structures in PBEsol, corrected for its size, and set against HSE06's band edges, with the 4f electrons of Ho held in the core, as many as Ho³⁺ has", "program": "VASP 6.6.1, with our DFT code for the band edges and the permittivity, and pydefect 0.10.1 for the correction", "known_error": "This sort of defect wasn't checked systematically, but donors' levels deeper than 0.1 eV were 0.4 eV from measured ones on average, and anion vacancies' 0.6 eV; any level at which the 4f shell of Ho gains or loses an electron is missing, and so is any charge that needs one; formation energies were 0.5 eV off for Schottky and Frenkel pairs, nearly all in halides, and a like calculation of neutral oxygen vacancies was 0.8 eV off."}, "notes": ["The 4f electrons of Ho are held in the core, so any band edge, level or trapping that they would bring is left out.", "O₂ is taken as no richer than at 1000 K and 1 bar, and all else is at 0 K.", "An electron that might trap itself beside it wasn't sought. Only the nearest neighbours are listed, so longer bonds may be left out. In such a compound of W, HSE06's gap may be too wide as well as too narrow, and the levels' depths err with it. The edges' error also passes into the formation energies of charged states, and of those with a shallow or localised carrier.", "The remaining notes are on the crystal's structure and ground state.", "In a wide-gap oxide of Ti, V, Nb, Ta, Mo or W, the gap in r²SCAN is typically 0 to 15% below the measured edge of absorption, by our tests."], "caution": "Some of these results are doubtful; see the notes after them.", "structure": {"cell": {"a": 7.517, "b": 10.39, "c": 12.809}, "sites": [["La", "4a", 0.02, 0.2229, 0.4131], ["La", "4a", 0.0676, 0.0844, 0.9154], ["La", "4a", 0.2367, 0.0476, 0.1739], ["La", "4a", 0.2387, 0.5544, 0.3657], ["W", "4a", 0.0353, 0.3778, 0.1308], ["W", "4a", 0.051, 0.7287, 0.819], ["O", "4a", 0.0011, 0.2928, 0.8162], ["O", "4a", 0.0227, 0.5576, 0.7701], ["O", "4a", 0.0256, 0.2033, 0.081], ["O", "4a", 0.0286, 0.9433, 0.0704], ["O", "4a", 0.0496, 0.5451, 0.2069], ["O", "4a", 0.0986, 0.9474, 0.4814], ["O", "4a", 0.1514, 0.2485, 0.6107], ["O", "4a", 0.1746, 0.6571, 0.9351], ["O", "4a", 0.1747, 0.3042, 0.2485], ["O", "4a", 0.1768, 0.8821, 0.8505], ["O", "4a", 0.1788, 0.8518, 0.2943], ["O", "4a", 0.2509, 0.5897, 0.5556]], "relaxed_in": "r²SCAN", "starting_structure": "a calculated one from the Materials Project"}, "values": {"host_band_gap_eV": 4.75, "stable_charges": [0], "further_charges_may_be_stable": true, "transition_levels": [], "formation_energy_with_fermi_level_at_valence_band_top_eV": {"0": 0.33}, "formation_energy_with_fermi_level_in_mid_gap_eV": 0.33, "growth_for_these_energies": {"favours_the_defect": "most", "chemical_potentials_from_elements_at_0_K_eV": {"Ho": -4.74, "La": -4.3}, "in_equilibrium_with": ["solid Ho₂WO₆ from the Materials Project"]}}, "ground_state": {"method": "r²SCAN", "program": "our DFT code", "energy_above_hull_meV_per_atom": 7, "magnetic_order": "none"}, "notes_on_the_results": {"notes": ["Charges from +2 to −2 were calculated, in a supercell of 144 atoms whose images lie 12.8 Å apart. There, at one mean-value k-point, away from Γ, VASP relaxed 18 defect structures with PBEsol, and then, with r²SCAN, the best at each charge that the defect held. A relaxation stops, often at its first step in the second functional, once it is predicted to gain under 4 meV more in the first or 8 meV in the second, and that gain is counted. One that runs out of steps may have up to 50 meV left. The size correction (after Kumagai and Oba) uses a static permittivity of 28 to 48 by axis. Of three sites it is on the one that is lowest at a charge of 0, by 0.10 and 0.50 eV in PBEsol. Its other charges were started only there, and on another site its levels may differ. Of the four sites that La has, only three were calculated.", "Aligned by the mean electrostatic potential, HSE06's valence-band top lies 0.69 eV below r²SCAN's, and its conduction-band bottom 0.43 eV above r²SCAN's, whose gap is 3.63 eV with the supercell's settings. These values leave out spin–orbit coupling, which narrows the ground state's gap by 0.09 eV. Unless it is said below, a deep level stays put while those edges move, so its depth changes by that edge's shift.", "At a charge of 0, it has 8 O at 2.28 to 2.67 Å, where La had 8 O at 2.40 to 2.67 Å. At a charge of +1, with one unpaired electron and 88% of the atoms' spin on two O, it has 8 O at 2.21 to 2.83 Å, where La had 8 O at 2.40 to 2.67 Å.", "At a charge of +2 it or the atoms near it can rearrange, but the best such structure that was found misses being stable by 0.05 eV where it comes nearest: it has 8 O at 2.21 to 2.53 Å, where La had 8 O at 2.40 to 2.67 Å, and 4 O atoms have moved 0.6 to 0.8 Å off their sites, and two O have formed a bond of 1.50 Å.", "The following capture's numbers are only for information, and aren't settled, since the energy of one of its two charges isn't. At a charge of +1 the defect can capture an electron from the conduction-band bottom, which frees 3.67 eV. The atoms then move, by 5.6 amu^½ Å in mass-weighted distance, and give 1.56 eV to phonons, so the emission peaks at 2.12 eV. Of that relaxation, 0.28 eV is the correction for the cell's size, mostly for the ions' polarisation beyond it. The motion and its forces are only those within the cell. By the forces that set off that motion, the phonons' mean energy is 51 meV, and so the Huang–Rhys factor is 31. That makes the band 0.66 eV wide at half its height in the cold, and 0.76 eV at 300 K. The two states' parabolas cross 0.72 eV up, which is the classical barrier to capture without light. Any error in HSE06's gap passes into these energies.", "These further numbers aren't settled. A state at a charge of −1 isn't counted, since a carrier is too loosely held for this method to be trusted on its energy. If it is counted, then by r²SCAN's own states, at +2, +1, 0 and −1, (0/−1) lies 0.01 eV below the conduction-band bottom. A carrier in a wide orbital is counted from its band edge there, and moves with it from r²SCAN to HSE06. The energy of so spread an electron depends on the cell. At its one k-point, the perfect crystal's lowest empty level lies 0.01 eV above the conduction-band bottom.", "At a charge of +1, but for the move of the valence-band top to HSE06's, holes are bound hardly more deeply than in the perfect crystal, if at all, and may lie on the host. So that charge isn't counted. Whether a charge more positive than 0 is stable isn't known, since that turns on an energy that this method can't give.", "These numbers aren't settled, and are only for information. With the Fermi level at the valence-band top, the formation energy came out at −0.69 eV at a charge of +2 and −0.74 eV at +1. Counted from the valence-band top, the runs put the level (+1/0) at 1.07 eV.", "The remaining notes are on the crystal's structure and ground state.", "The crystal lies 7 meV per atom above another structure of this formula, one from the Materials Project in space group P2_12_12_1 too but with its atoms arranged differently."]}, "run_times": {"this_property": ["Our DFT code, r²SCAN single point (72 atoms, 12 k-points): 78 s on 4 vCPUs (Intel Xeon Platinum 8259CL).", "Our DFT code, HSE06 single point with band energies (72 atoms, 4 k-points, bands at 5 k-points): 13 min on 32 vCPUs (AMD EPYC).", "Our DFT code, r²SCAN single point with band energies (72 atoms, 24 k-points, bands at 4 k-points): 2.6 min on 4 vCPUs (Intel Xeon 6975P-C).", "Our DFT code, r²SCAN DFPT Γ-point phonons, permittivity and Born charges with their ground state (72 atoms, 12 k-points, further k-points of its own for the field's response): 10 min on 16 vCPUs (AMD EPYC).", "pydefect, finite-size charge corrections, 17 runs: 2 to 4 s each on 4 vCPUs, summing to 40 s.", "Its runs, timed or not, include those on the perfect crystal, and any on an element, but not those behind its hull of competing phases."]}}